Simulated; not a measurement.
{"formula": "Na4AgF5", "space_group": "Immm", "property": "point defect", "of": {"defect": "Cl on F's site", "site": ["F", "2d", 0.5, 0, 0.5]}, "method": {"name": "r²SCAN supercell at one k-point, searched from several starting structures in PBEsol, corrected for its size, and set against HSE06's band edges", "program": "VASP 6.6.1, with our DFT code for the band edges and the permittivity, and pydefect 0.10.1 for the correction"}, "notes": ["Cl₂ and F₂ are taken as no richer than at 1000 K and 1 bar, and all else is at 0 K.", "An electron that might trap itself beside it wasn't sought. Only the nearest neighbours are listed, so longer bonds may be left out. HSE06 often makes so wide a gap too narrow, by a few tenths of an eV or, in the widest, by over 2 eV, so levels may lie further from one edge or both than is given, and one just inside the true gap may be missed. The edges' error also passes into the formation energies of charged states, and of those with a shallow or localised carrier.", "The remaining notes are on the crystal's structure and ground state.", "r²SCAN puts Cu's and Ag's filled d levels too high, so such a compound's gap is typically 1 to 2 eV too narrow, and can close."], "caution": "Some of these results are doubtful; see the notes after them.", "values": {"host_band_gap_eV": 3.68, "stable_charges": [0], "transition_levels": [], "formation_energy_with_fermi_level_at_valence_band_top_eV": {"0": 1.2}, "formation_energy_with_fermi_level_in_mid_gap_eV": 1.2, "growth_for_these_energies": {"favours_the_defect": "most", "chemical_potentials_from_elements_at_0_K_eV": {"Cl": -1.2, "F": -1.93}, "in_equilibrium_with": ["the phases into which the crystal would decompose, in its place", "Cl₂ gas at 1000 K and 1 bar", "solid NaF from the Materials Project", "solid NaAgF₂ (structure by analogy)", "solid NaAg₄F₄ from our own calculations"]}}, "structure": {"cell": {"a": 3.266, "b": 4.675, "c": 16.746}, "sites": [["Na", "4i", 0, 0, 0.2043], ["Na", "4i", 0, 0, 0.3977], ["Ag", "2a", 0, 0, 0], ["F", "2d", 0.5, 0, 0.5], ["F", "4j", 0.5, 0, 0.1116], ["F", "4j", 0.5, 0, 0.3012]], "relaxed_in": "r²SCAN", "starting_structure": "a calculated one, made by putting other elements into a structure from the Materials Project or the Crystallography Open Database and relaxing it with the learned potential PET-OMat"}, "ground_state": {"method": "r²SCAN", "program": "our DFT code", "energy_above_hull_meV_per_atom": 15, "magnetic_order": "none"}, "notes_on_the_results": {"notes": ["Charges from +2 to −2 were calculated, in a supercell of 60 atoms whose images lie 9.8 Å apart. There, at one mean-value k-point, away from Γ, VASP relaxed 18 defect structures with PBEsol, and then, with r²SCAN, the best at each charge that the defect held. A relaxation stops, often at its first step in the second functional, once it is predicted to gain under 4 meV more in the first or 8 meV in the second, and that gain is counted. One that runs out of steps may have up to 50 meV left. The size correction (after Kumagai and Oba) uses a static permittivity of 5.4 to 6.7 by axis. Of three sites it is on the one that is lowest at a charge of 0, by 0.03 and 0.73 eV in PBEsol. Its other charges were started only there, and on another site its levels may differ.", "Aligned by the mean electrostatic potential, HSE06's valence-band top lies 1.03 eV below r²SCAN's, and its conduction-band bottom 0.46 eV above r²SCAN's, whose gap is 2.19 eV with the supercell's settings. Unless it is said below, a deep level stays put while those edges move, so its depth changes by that edge's shift.", "At a charge of 0, it has 2 Ag at 2.44 Å and 4 Na at 2.57 Å, where F had 2 Ag at 2.34 Å and 4 Na at 2.37 Å. At a charge of +1 the defect has the localised hole. 76% of its orbital is on one Ag. The Ag's 6 bonds to F, of 2.33 to 2.50 Å, shorten by between 0.01 and 0.29 Å.", "These energies put the crystal 15 meV per atom above its competing phases of other formulas, which is within the functional's error, so it is taken as level with them, which narrows the chemical potentials' range or fixes them.", "The following capture's numbers are only for information, and aren't settled, since the energy of one of its two charges isn't. At a charge of +1 the defect can capture an electron from the conduction-band bottom, which frees 2.42 eV. The atoms then move, by 3.2 amu^½ Å in mass-weighted distance, and give 1.54 eV to phonons, so the emission peaks at 0.88 eV. Of that relaxation, 0.60 eV is the correction for the cell's size, mostly for the ions' polarisation beyond it. The motion and its forces are only those within the cell. By the forces that set off that motion, the phonons' mean energy is 45 meV, and so the Huang–Rhys factor is 34. That makes the band 0.62 eV wide at half its height in the cold, and 0.74 eV at 300 K. The two states' parabolas cross 0.12 eV up, which is the classical barrier to capture without light. Any error in HSE06's gap passes into these energies.", "A hole traps itself beside it by 1.26 eV, and in the perfect crystal by 1.19 eV, so the defect hardly binds it, and the energy and levels at a charge of +1 aren't counted.", "These numbers aren't settled, and are only for information. With the Fermi level at the valence-band top, the formation energy came out at −0.06 eV at a charge of +1. A localised carrier's energy is from an orbital of the distorted cell without it, and moves with its band edge from r²SCAN to HSE06. Counted from the valence-band top, the runs put the level (+1/0) at 1.26 eV."], "on_the_method": {"known_error": "This sort of defect wasn't checked systematically, but donors' levels deeper than 0.1 eV were 0.4 eV from measured ones on average, and anion vacancies' 0.6 eV; formation energies were 0.5 eV off for Schottky and Frenkel pairs, nearly all in halides, and a like calculation of neutral oxygen vacancies was 0.8 eV off."}}, "run_times": {"this_property": ["Our DFT code, r²SCAN single point (10 atoms, 80 k-points): 6 s on 4 vCPUs (Intel Xeon).", "Our DFT code, HSE06 single point with band energies (10 atoms, 100 k-points, bands at 1 k-point): 17 s on 16 vCPUs (AMD EPYC).", "Our DFT code, r²SCAN single point with band energies (10 atoms, 200 k-points, bands at 4 k-points): 12 s on 4 vCPUs (Intel Xeon).", "Our DFT code, r²SCAN DFPT Γ-point phonons, permittivity and Born charges with their ground state (10 atoms, 80 k-points, further k-points of its own for the field's response): 33 s on 16 vCPUs (Intel Xeon).", "pydefect, finite-size charge corrections, 20 runs: 2 to 4 s each on 4 vCPUs (AMD EPYC), summing to 49 s.", "Its runs, timed or not, include those on the perfect crystal, and any on an element, but not those behind its hull of competing phases."]}}